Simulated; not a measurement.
{"formula": "CdSiO3", "space_group": "P2_1/c", "property": "electric field gradients and quadrupole couplings", "method": {"name": "r²SCAN", "program": "dft", "known_error": "In our tests on 74 crystals, 83 quadrupole couplings of various elements lay typically 10% from the measured ones, and within 25% four times in five, though small ones can be far off."}, "notes": ["The gradients are for atoms at rest. Vzz is the tensor's principal value of largest size. A coupling is the size of eQVzz/h, for the isotope's tabulated quadrupole moment Q (Stone, IAEA, INDC(NDS)-0833, 2021). A site's number counts its element's sites in the structure's order.", "The remaining notes are on the crystal's structure and ground state.", "The gap in r²SCAN is typically 20 to 30% too narrow, by our tests."], "values": {"sites": {"Cd1": {"Vzz_1e21_V_per_m2": 5.94, "asymmetry": 0.21}, "Cd2": {"Vzz_1e21_V_per_m2": -6.45, "asymmetry": 0.65}, "Cd3": {"Vzz_1e21_V_per_m2": -5.67, "asymmetry": 0.71}, "Si1": {"Vzz_1e21_V_per_m2": -3.18, "asymmetry": 0.5}, "Si2": {"Vzz_1e21_V_per_m2": -2.66, "asymmetry": 0.55}, "Si3": {"Vzz_1e21_V_per_m2": -4.09, "asymmetry": 0.65}, "O1": {"Vzz_1e21_V_per_m2": 3.49, "asymmetry": 0.45, "Vzz_axis": "towards a neighbouring Si", "isotope": "17O", "quadrupole_coupling_size_MHz": 2.16, "highest_NQR_line_MHz": 0.626}, "O2": {"Vzz_1e21_V_per_m2": 3.58, "asymmetry": 0.33, "Vzz_axis": "towards a neighbouring Si", "isotope": "17O", "quadrupole_coupling_size_MHz": 2.22, "highest_NQR_line_MHz": 0.652}, "O3": {"Vzz_1e21_V_per_m2": -5.67, "asymmetry": 0.47, "Vzz_axis": "at 87° to its shortest bond (to Si)", "isotope": "17O", "quadrupole_coupling_size_MHz": 3.51, "highest_NQR_line_MHz": 1.01}, "O4": {"Vzz_1e21_V_per_m2": -6.0, "asymmetry": 0.54, "Vzz_axis": "at 87° to its shortest bond (to Si)", "isotope": "17O", "quadrupole_coupling_size_MHz": 3.71, "highest_NQR_line_MHz": 1.06}, "O5": {"Vzz_1e21_V_per_m2": 8.27, "asymmetry": 0.26, "Vzz_axis": "along b", "isotope": "17O", "quadrupole_coupling_size_MHz": 5.12, "highest_NQR_line_MHz": 1.52}, "O6": {"Vzz_1e21_V_per_m2": 4.32, "asymmetry": 0.28, "Vzz_axis": "towards a neighbouring Si", "isotope": "17O", "quadrupole_coupling_size_MHz": 2.68, "highest_NQR_line_MHz": 0.791}, "O7": {"Vzz_1e21_V_per_m2": 5.78, "asymmetry": 0.52, "Vzz_axis": "along a (towards a neighbouring Si)", "isotope": "17O", "quadrupole_coupling_size_MHz": 3.58, "highest_NQR_line_MHz": 1.03}, "O8": {"Vzz_1e21_V_per_m2": 7.74, "asymmetry": 0.78, "Vzz_axis": "at 19° to its shortest bond (to Si)", "isotope": "17O", "quadrupole_coupling_size_MHz": 4.79, "highest_NQR_line_MHz": 1.31}, "O9": {"Vzz_1e21_V_per_m2": 7.75, "asymmetry": 0.76, "Vzz_axis": "at 19° to its shortest bond (to Si)", "isotope": "17O", "quadrupole_coupling_size_MHz": 4.8, "highest_NQR_line_MHz": 1.32}}}, "structure": {"cell": {"a": 6.977, "b": 7.279, "c": 15.084, "beta": 94.83}, "sites": [["Cd", "4e", 0.0121, 0.1241, 0.2485], ["Cd", "4e", 0.2506, 0.6282, 0.5996], ["Cd", "4e", 0.2538, 0.1203, 0.6017], ["Si", "4e", 0.2385, 0.1615, 0.91], ["Si", "4e", 0.2393, 0.5891, 0.9103], ["Si", "4e", 0.4536, 0.6238, 0.3014], ["O", "4e", 0.0425, 0.1239, 0.8463], ["O", "4e", 0.0419, 0.6291, 0.8486], ["O", "4e", 0.2261, 0.1198, 0.0132], ["O", "4e", 0.2309, 0.6289, 0.0145], ["O", "4e", 0.2984, 0.1243, 0.4003], ["O", "4e", 0.3049, 0.6242, 0.2136], ["O", "4e", 0.3173, 0.1254, 0.2044], ["O", "4e", 0.415, 0.6979, 0.8664], ["O", "4e", 0.4155, 0.0548, 0.8657]], "relaxed_in": "r²SCAN", "starting_structure": "a measured one from the Crystallography Open Database"}, "ground_state": {"method": "r²SCAN", "program": "dft", "energy_above_hull_meV_per_atom": 0, "magnetic_order": "none"}, "notes_on_the_results": {"notes": ["By Löwdin's projections, O5's p orbital along the axis of Vzz holds 1.60 electrons, and the two across it 1.82 each on average; O8's p orbital along the axis of Vzz holds 1.61 electrons, and the two across it 1.81 each on average; O9's p orbital along the axis of Vzz holds 1.61 electrons, and the two across it 1.81 each on average. These counts move charge from anions to cations, so they compare only between sites with like neighbours, and to about 0.03 electron. In our tests such counts followed large changes of a gradient, but not always those of about 10%."]}, "run_times": {"this_property": ["r²SCAN single point with electric field gradients (60 atoms, 60 k-points): 31 s on 16 vCPUs (Intel Xeon).", "r²SCAN single point (60 atoms, 60 k-points): 62 s on 16 vCPUs (Intel Xeon).", "Together these used 25 vCPU-minutes."]}}